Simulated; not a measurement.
{"formula": "CsSc3(SeO3)2F6", "space_group": "P-3m1", "property": "effective masses", "method": {"name": "r²SCAN without spin–orbit coupling or phonons, as the bare bands' conductivity masses, averaged over each edge's carriers at 300 K", "program": "The DFT code and BoltzTraP2 26.3.1", "known_error": "We have no test on bands as narrow as its holes', whose masses depend strongly on the functional, and whose real carriers often hop as small polarons, while in our tests the electrons' masses of 12 semiconductors were 8% off HSE06's."}, "notes": ["A carrier's mass is the harmonic mean over directions.", "The distance to the next band is the least at one k-point, among the states within 0.1 eV of the edge.", "Values are capped at 50 mₑ. A heavier mass is only rough, and the interpolation's noise can make it far too light.", "Coordinates of k are in the reciprocal axes of the conventional cell.", "The remaining notes are on the crystal's structure and ground state.", "The gap in r²SCAN is typically 20 to 30% too narrow, by our tests."], "structure": {"cell": {"a": 5.673, "c": 10.741}, "sites": [["Cs", "1a", 0, 0, 0], ["Sc", "1b", 0, 0, 0.5], ["Sc", "2d", "1/3", "2/3", 0.2722], ["Se", "2d", "1/3", "2/3", 0.7547], ["O", "6i", 0.4875, 0.5125, 0.8271], ["F", "6i", 0.1669, 0.8331, 0.3907]], "relaxed_in": "r²SCAN", "starting_structure": "a calculated one from the Open Quantum Materials Database"}, "values": {"electron_mass_mₑ": 1.8, "electron_masses_by_direction_mₑ": {"in the ab plane": 1.4, "along c": 4.7}, "electron_density_of_states_mass_mₑ": 4.0, "effective_density_of_conduction_states_at_300_K_per_cm3": 2e+20, "conduction_bottom_at": "M", "distance_to_the_next_conduction_band_eV": 0.17, "hole_mass_mₑ": 7.6, "hole_masses_by_direction_mₑ": {"in the ab plane": 5.1, "along c": "over 50"}, "hole_density_of_states_mass_mₑ": 17, "effective_density_of_valence_states_at_300_K_per_cm3": 1.7e+21, "valence_top_at": "near k = (0.32, 0.29, 0.5)", "distance_to_the_next_valence_band_eV": 0.0}, "ground_state": {"method": "r²SCAN", "program": "dft", "energy_above_hull_meV_per_atom": 0, "magnetic_order": "none"}, "notes_on_the_results": {"notes": ["Holes, whose edge lies at a point near k = (0.32, 0.29, 0.5): 5.13 mₑ in the ab plane and 320 along c, with a harmonic mean of 7.63. Their density-of-states mass, with all bands and valleys, is 16.5 mₑ. At the edge's own wavevector, the next band lies 0.02 eV lower. Among the states within 0.1 eV of the edge, that vertical distance falls to zero."]}, "run_times": {"this_property": ["r²SCAN single point with band energies, 2 runs (18 atoms, 36 k-points): 5 s (bands at 1 k-point) and 20 s (bands at 31 k-points) on 4 vCPUs.", "r²SCAN single point with band energies, 4 runs (18 atoms, 36 k-points): from 24 s (bands at 192 k-points) to 41 s (bands at 211 k-points) on 16 vCPUs (Intel Xeon), summing to 2.3 min.", "BoltzTraP2, band interpolation and Boltzmann transport (18 atoms, 8 bands, 394 irreducible k-points): 5 s on 4 vCPUs (AMD EPYC).", "Together these used 39 vCPU-minutes."]}}